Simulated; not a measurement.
{"formula": "AgMg(CO3)2", "space_group": "P-1", "property": "magnetic ordering temperature, exchange couplings and magnons", "method": {"name": "r²SCAN fit to collinear orders' energies, with a classical Monte Carlo", "program": "The DFT code and UppASD 6.0.2", "known_error": "Our tests had too few crystals with such spins to give its error."}, "notes": ["The couplings are from the energies of collinear orders, with the relaxed crystal held. 21 runs were made, in cells of up to 40 atoms. The k-meshes have 45 to 90 points.", "The magnons are from linear spin-wave theory without anisotropy.", "The Curie–Weiss temperature is much rougher than an ordering temperature, and can have the wrong sign where couplings compete.", "A coupling's neighbours are the number of such pairs that an atom of its first site has, on average.", "With the same couplings, quantum spins S would have mean-field and Curie–Weiss temperatures (S + 1)/S times as large as these classical ones.", "The remaining notes are on the crystal's structure and ground state.", "r²SCAN can choose the wrong magnetic order, or give one to a crystal that really has none."], "caution": "The crystal's structure or ground state is in some doubt; see the notes after the results.", "values": {"neel_temperature_K": 7.3, "mean_field_temperature_K": 14, "curie_weiss_temperature_K": 5.6, "model_keeps_the_order": true, "magnon_bandwidth_meV": 13, "fastest_magnon_speed_km_per_s": 2.6, "slowest_magnon_speed_km_per_s": 0.5, "mean_spins_with_what_they_induce_μB": {"Ag": 1.0}, "chief_couplings": [{"pair": "Ag–Ag", "distance_Å": 4.73, "neighbours": 2, "spins": "parallel", "J_meV": 1.34}, {"pair": "Ag–Ag", "distance_Å": 4.89, "neighbours": 2, "spins": "opposed", "J_meV": -0.31}, {"pair": "Ag–Ag", "distance_Å": 5.71, "neighbours": 2, "spins": "opposed", "J_meV": -0.05}, {"pair": "Ag–Ag", "distance_Å": 5.87, "neighbours": 2, "spins": "opposed", "J_meV": -0.17}, {"pair": "Ag–Ag", "distance_Å": 7.37, "neighbours": 2, "spins": "parallel", "J_meV": -0.09}, {"pair": "Ag–Ag", "distance_Å": 7.54, "neighbours": 2, "spins": "parallel", "J_meV": 0.02}, {"pair": "Ag–Ag", "distance_Å": 8.7, "neighbours": 2, "spins": "parallel", "J_meV": -0.02}]}, "structure": {"cell": {"a": 4.727, "b": 4.796, "c": 5.708, "alpha": 88.63, "beta": 67.77, "gamma": 61.79}, "sites": [["Ag", "1a", 0, 0, 0], ["Mg", "1g", 0, 0.5, 0.5], ["C", "2i", 0.4693, 0.7799, 0.2659], ["O", "2i", 0.2317, 0.0572, 0.2528], ["O", "2i", 0.2439, 0.2466, 0.7366], ["O", "2i", 0.427, 0.5388, 0.2792]], "relaxed_in": "r²SCAN", "starting_structure": "a calculated one from the Alexandria database"}, "ground_state": {"method": "r²SCAN", "program": "dft", "energy_above_hull_meV_per_atom": 7, "magnetic_order": "antiferromagnetic"}, "notes_on_the_results": {"notes": ["They are fitted to E = −Σ J e·e over pairs of unit vectors, so a positive J favours parallel spins. There are 10 couplings, out to 8.7 Å, which take in those of longer bonds. Of the couplings, 3 are too small to tell from none, and taken as none. The fit has no separate term for 3 bonds within that reach. The fit misses the energies by 0.02 meV per spin, where those energies span 3.6 meV per spin. Divalent silver is like divalent copper, for which KCuF₃ came out over four times too warm, and it has hardly been tested here.", "All of one atom's couplings add up to: Ag +3.56 meV. In such a sum each counts as positive where it favours this order. In the model, parallel spins lie 1.1 meV per spin above this order, with the structure held.", "In the model this order is stable against every small turn, so no spiral, canting or other order lies lower.", "The remaining notes are on the crystal's structure and ground state.", "The crystal's relaxation began in space group R-3 with 10 atoms in the primitive cell, and didn't keep that symmetry.", "Without a U, the gap in r²SCAN of a compound with moments on an open d shell can be several times too narrow."]}, "run_times": {"this_property": ["r²SCAN single point, 21 runs (spin-polarised): from 12 s (20 atoms, 90 k-points) to 26 s (40 atoms, 48 k-points) on 16 vCPUs (AMD EPYC), summing to 6.4 min.", "UppASD, classical Heisenberg Monte Carlo temperature scan with the model's ground state and spin waves (2 spins and 14 couplings per cell, supercells of some thousands of spins): 23 s on 16 vCPUs (AMD EPYC).", "Together these used 1.8 vCPU-hours."]}}